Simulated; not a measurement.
{"formula": "SrRh2Ge2", "space_group": "I4/mmm", "property": "dilute substitutional solute", "of": {"solute": "P"}, "method": {"name": "r²SCAN supercell, relaxed in a fixed cell and corrected for its strain", "program": "dft", "known_error": "In pure non-magnetic metals, plain r²SCAN missed 22 measured heats of solution by 0.13 eV on average and up to 0.5, 32 changes of volume by 0.6 Å³ and up to 3.8, with transition metals' the worst, and 18 bindings with a vacancy by 0.07 eV and up to 0.2, and all three heats at saturation were 0.3 to 0.7 eV too high; no compound was checked."}, "notes": ["One atom of P took the place of one of Ge or Rh or Sr in a supercell of 50 atoms that repeats every 9.4 Å, and the atoms were relaxed in the fixed cell. Each of three unlike sites was calculated."], "caution": "Some of these results are doubtful; see the notes after them.", "structure": {"cell": {"a": 4.19, "c": 10.864}, "sites": [["Sr", "2a", 0, 0, 0], ["Rh", "4d", 0, 0.5, 0.25], ["Ge", "4e", 0, 0, 0.3664]], "relaxed_in": "r²SCAN", "starting_structure": "a calculated one from the Materials Project"}, "values": {"replaces": "Ge", "heat_of_solution_from_its_element_eV": -2.23, "chemical_potential_of_the_replaced_atom_for_that_heat_from_its_element_eV": -1.63, "heat_of_solution_at_saturation_eV": 0.03, "change_of_volume_Å3_per_solute_atom": -2.8}, "ground_state": {"method": "r²SCAN", "program": "dft", "energy_above_hull_meV_per_atom": 0, "magnetic_order": "none"}, "notes_on_the_results": {"notes": ["Its heat of solution on Ge is −2.23 eV, counted from black P (space group Cmce; measured enthalpies usually start from red P or else from white P, which lies higher), so dissolving it gives off heat. That is for the growth of the host that favours the solute most, with a chemical potential, counted from the element at 0 K, of −1.63 eV for Ge, in equilibrium with solid SrRh₂Ge (structure by analogy). The heat would be 0.96 eV on Rh and 1.41 eV on Sr, in the growth that favours each. So those differences needn't be site preferences. The P prefers the site of Ge to that of Rh by 4.13 eV where the host is grown poorest in Ge, the site of Ge to that of Rh by 1.84 eV where it is poorest in Rh, and the site of Ge to that of Rh by 1.71 eV where it is poorest in Sr. At saturation the heat on Ge is 0.03 eV, with chemical potentials, counted from the elements at 0 K, of −0.65 eV for P and −0.01 eV for Ge, in equilibrium with solid SrRh₂P₂ (structure by analogy). That heat depends on how stable solid SrRh₂P₂ really is, for which only a predicted structure was used. The higher the heat at saturation, the less dissolves.", "With the P on Ge, relaxing moves the nearest atoms: 4 Rh by 0.05 Å inwards; 1 Ge by 0.07 Å outwards. The P ends 0.15 Å off the site, and as nearest neighbours has 4 Rh at 2.32 Å and 1 Ge at 3.12 Å. By the cell's stress and the host's bulk modulus, each atom of P would shrink the crystal by 2.8 Å³, or 15% of a mean atom's volume. This state has no moments, and no run started with one on the solute.", "On Rh the P would change the volume by +6.7 Å³, ends 0.67 Å off the site, and has 4 Ge at 2.33 to 2.67 Å and 2 Rh at 2.45 Å. On Sr it would change the volume by −4.3 Å³, ends 1.24 Å off the site, and has 4 Rh at 2.48 Å and 1 Ge at 2.86 Å.", "No site between the atoms was calculated. Each cell was relaxed again after the P had been pushed 0.3 Å off its place, so that no symmetry could hold it. That lowered the cell's energy by 1.53 eV for the lone P on Sr, and the results above are for that form. A lower form may still have been missed. Zero-point motion and the entropy of vibrations are left out."]}, "run_times": {"this_property": ["Choice of a supercell: 2 s on 16 vCPUs (Intel Xeon).", "r²SCAN single point, 11 runs: from 27 s (5 atoms, 1,680 k-points) to 5.2 min (50 atoms, 168 k-points) on 16 vCPUs (AMD EPYC), summing to 22 min.", "r²SCAN relaxation in a fixed cell, 10 runs (50 atoms, 18 k-points): from 27 s (4 steps) to 85 s (10 steps) on 16 vCPUs (AMD EPYC), summing to 9.5 min.", "Together these used 8.4 vCPU-hours.", "Its runs, timed or not, include those on the perfect crystal, but not any shared ones behind its elements' energies and its competing phases."]}}